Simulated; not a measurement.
{"defect": "In in place of Si", "place": "0.2 Å into the amorphous SiO₂ from interface 1, amorphous InGaZnO₄ under amorphous SiO₂", "stack": "amorphous SiO₂ on amorphous InGaZnO₄", "series": ["In on the Si site of amorphous SiO₂ in a stack of amorphous SiO₂ on amorphous InGaZnO₄, by its depth at interface 1, amorphous InGaZnO₄ under amorphous SiO₂"], "model": "The clean cell has 245 atoms and is 11.0 × 11.0 Å in the plane. It repeats 14 Å of amorphous InGaZnO₄ and 12 Å of amorphous SiO₂, with no vacuum. The periodic stack has 14 Å of amorphous InGaZnO₄ and 12 Å of amorphous SiO₂, with two abrupt interfaces and no hydrogen. Both glasses were melted and quenched together, with walls to keep their cations from mixing, on the learned potential NEP89, and then annealed on the learned potential PET-MAD, while a restraint kept the layers from polarising along the normal. This one was chosen from 8 that r²SCAN relaxed, by their energies, gaps, built-in fields and odd coordinations. r²SCAN aged it by keeping whichever of 644 local disturbances lowered it, and relaxed its atoms and its period at a fixed area. The disorder of so small a cell leaves a built-in field of about 0.6 V/nm in the amorphous SiO₂, in r²SCAN. It is one model of many possible local structures.", "method": "Plane-wave PAW DFT in our DFT code, with waves that fade out about a cutoff of 510 eV and end at 561, the one k-point (¼, ¼, ¼) and 0.01 eV of Gaussian smearing. The meta-GGA r²SCAN and the screened hybrid HSE06 each relaxed all the atoms, at a fixed lattice. The learned potential PET-MAD, which knows no charge, relaxed 48 starts near this site and proposed 16 forms. Rough neutral single points, and then the relaxed states' orbitals, suggested which charges could be stable with the Fermi level between about -0.4 and 4.2 eV on HSE06's scale below. No charge past ±4 was tried, nor past ±2 in a cell that differs from the clean one only by an O atom or an added H. r²SCAN relaxed the likeliest forms, and some that were built by rule, with the charge +1, 0 or −1. In each charge that it held, it also relaxed any new form among the lowest two that another learned potential found from those forms and 32 or more distortions. That search had two rounds, whose starts and forms are counted together, repeats included. The second had more and other distortions, and handed up to twice as many forms to r²SCAN. HSE06 relaxed the lowest of them and further starts, with the charge +1, 0 or −1. Each charge's lowest state was then solved again, in every functional, with a free spin and a search for lower electronic states. A charge counts only if it stays at the defect. Its periodic images are removed by this study's own solution of Komsa and Pasquarello's model, with a Gaussian charge and a fitted dipole between layers of calculated permittivity, lined up at the far atoms. As a check, HSE06 relaxed each state again in a cell of twice the area, without that search. A layer's band edges are calculated apart, in the same functional on a k-mesh, and lined up by the potential at its inner atoms. They are the bulk material's, and lack a thin layer's confinement, though a monolayer's are those of the lone sheet. A crystal's have r²SCAN's shift from spin–orbit coupling, which nothing else has, and a glass's lie in the tails of its bands. No energy has vibrations or temperature.", "known_errors": "Against 10 measured levels of dangling bonds at Si and SiC under SiO₂, HSE06 was 0.58 eV off on average (28% of the gap). That failed our check, as it did no better between like cases than predicting no change. On Si its +1/0 levels were on average 0.31 eV too low (28%), and its 0/−1 levels 0.13 eV too high (12%). On SiC those of a C adatom over a second-layer C, which may not be the measured centre, were 2.01 eV too high (62%). Against 46 measured levels of main-group defects in bulk crystals, placed in the middle of such stacks' channels, HSE06 gave a value for 43, and was 0.13 eV off on average (7% of the gap). That missed our marks, but beat predicting no change between like cases. Against 24 measured levels of transition metals placed likewise, HSE06 was 0.18 eV off on average (13% of the gap). That passed our check. Against 9 measured levels in insulators, which are less surely assigned, HSE06 gave a value for 7, and was 0.54 eV off on average (8% of the insulator's calculated gap), mostly too low. That missed our marks, but beat predicting no change between like cases. Against 36 measured valence offsets at insulators, HSE06 was 0.73 eV off on average (36% of their size), mostly too low. That missed our marks, but beat predicting no change between like cases. HSE06's isotropic hyperfine couplings were a median of 22% from 9 measured ones. That missed our marks, but beat predicting no change between like cases. This stack's HSE06 barrier for holes from amorphous InGaZnO₄ into amorphous SiO₂, as a mean over its interfaces, is 0.81 eV (51%) under one laboratory's measurement. A 4×4 k-mesh moved r²SCAN's formation energies of seven defects by up to 0.03 eV (about 1%) in a stack on Si that is 12 Å wide, and a Si vacancy's by 0.18 eV (about 5%) in one of 11 Å. The search for forms had one round unless the method says two, and it can miss a lower one, above all in a glass. After one round, a harder search put some charge over 0.1 eV lower in r²SCAN in 18 of 70 random defects, by 0.55 eV on average (19% of those formation energies) and up to 1.3. After two, a third round did so in 8 of 50 others, by 0.47 eV on average (23% of those formation energies) and up to 1.0. A state with fewer than two unpaired electrons had our DFT code's light search for lower electronic states, and its standard one lowered none of 180 such states. In 139 defects, VASP's r²SCAN levels on the same structures differed by 0.02 eV on average (0.8% of the first layer's HSE06 gap).", "notes": ["In HSE06's charge +1 the stack's own anions have bonded to each other (O127–O202), which takes two holes. A level that makes such a bond may be the stack's own, and the search reaches it beside only some defects.", "In a cell of twice the area, charge +1 didn't stay at the defect or gave no result, so it may be bound only by the small cell.", "The defect may have further levels in its own layer's wider gap, since a charge whose orbital lies in the bands of amorphous InGaZnO₄ can't be kept on it here."], "conventions": "Edges, levels and orbitals count from each functional's own valence edge of amorphous InGaZnO₄, where that layer comes nearest to the defect. A formation energy has the Fermi level there, and exchanges atoms with tetragonal In and Si. A solid element has its r²SCAN structure, a dense k-mesh, and no spin unless it's Cr, Mn, Fe, Co or Ni. A hybrid's energy for a metal is a doubtful zero, as the program often warned there of an unstable state, and its search lowered Co and Ni by 0.1 to 0.3 eV an atom. Atoms keep their numbers in the clean stack. The near atoms' places count from the defect's centre, with z across the layers. Each is at its periodic image nearest that, so a bond may cross the cell's edge. An IAO charge is an atom's charge in our DFT code's intrinsic atomic orbitals. A distortion includes any shift of whole layers against each other, which so small a cell can exaggerate.", "the_site_in_the_clean_stack_in_HSE06": {"atoms": [{"atom": "Si147", "bonds_angstrom": ["O 1.616", "O 1.627", "O 1.654", "O 1.667"], "bond_angles_degrees": [105.2, 107.5, 108.9, 110.1, 110.8, 113.9], "iao_charge": 1.73}]}, "band_edges_eV": {"HSE06": {"amorphous InGaZnO₄": {"valence": 0.0, "conduction": 2.62}, "amorphous SiO₂": {"valence": -0.39, "conduction": 7.08}}, "HISS": {"amorphous InGaZnO₄": {"valence": 0.0, "conduction": 3.55}, "amorphous SiO₂": {"valence": -0.52, "conduction": 8.02}}, "TASK": {"amorphous InGaZnO₄": {"valence": 0.0, "conduction": 2.47}, "amorphous SiO₂": {"valence": -0.59, "conduction": 7.9}}, "r²SCAN": {"amorphous InGaZnO₄": {"valence": 0.0, "conduction": 1.51}, "amorphous SiO₂": {"valence": -0.41, "conduction": 5.95}}}, "lowest held charges as the Fermi level rises through the gap of amorphous InGaZnO₄": {"HSE06": ["+1", "0", "−1"], "HISS": ["+1", "0", "−1"], "TASK": ["0", "−1"], "r²SCAN": ["0", "−1"]}, "charge_transition_levels": [{"charges": "+1/0", "eV": {"HSE06": 0.26, "HISS": 0.54, "TASK": -0.76}, "against amorphous InGaZnO₄": {"in the gap": ["HSE06", "HISS"], "under the valence edge": ["TASK"]}, "in_HSE06": {"both_charges_can_be_the_lowest": true, "note": "The two charges differ in their bonds, so the distortion and any relaxation energy include that rebonding, which may have a barrier.", "from the edges of amorphous InGaZnO₄, eV": {"over_valence": 0.26, "under_conduction": 2.36}, "from the edges of amorphous SiO₂, eV": {"over_valence": 0.66, "under_conduction": 6.82}}}, {"charges": "0/−1", "eV": {"HSE06": 1.12, "HISS": 1.52, "TASK": 0.2, "r²SCAN": 0.36}, "against amorphous InGaZnO₄": {"in the gap": ["HSE06", "HISS", "TASK", "r²SCAN"]}, "in_HSE06": {"both_charges_can_be_the_lowest": true, "mass_weighted_distortion_angstrom_root_u": 5.3, "note": "The two charges differ in their bonds, so the distortion and any relaxation energy include that rebonding, which may have a barrier.", "from the edges of amorphous InGaZnO₄, eV": {"over_valence": 1.12, "under_conduction": 1.51}, "from the edges of amorphous SiO₂, eV": {"over_valence": 1.51, "under_conduction": 5.96}, "at the fixed atoms of charge 0": {"vertical_level_eV": 2.86, "relaxation_energy_eV": 1.74}, "eV in a cell of twice the area": 1.04}}], "U = E(q+1) + E(q−1) − 2E(q), in eV, by q": {"0": {"HSE06": 0.86, "HISS": 0.98, "TASK": 0.96}}, "charge_states": [{"charge": "+1", "formation_energy_eV": {"HSE06": 6.18, "HISS": 6.17}, "in_HSE06": {"net_spin_moment_mu_B": 0, "atoms": [{"atom": "In246", "bonds_angstrom": {"O66": 1.981, "O135": 1.99, "O223": 2.066, "O176": 2.186}, "bond_angles_degrees": [84.0, 94.1, 95.8, 116.5, 117.4, 126.0], "iao_charge": 1.25}, {"atom": "In30", "bonds_angstrom": {"O107": 1.97, "O176": 1.995, "O123": 2.121, "O127": 2.287}, "bond_angles_degrees": [99.6, 100.1, 100.1, 100.2, 105.4, 144.2], "iao_charge": 1.31, "iao_charge_in_the_clean_stack": 1.3}, {"atom": "O202", "bonds_angstrom": {"O127": 1.536, "Si157": 1.677, "In25": 2.337}, "bond_angles_degrees": [62.7, 120.0, 128.9], "iao_charge": -0.47, "iao_charge_in_the_clean_stack": -0.91}], "new_bonds_angstrom": {"In26–O234": 2.48, "In28–O212": 2.37, "In37–O130": 2.34, "Zn52–O188": 2.24, "Zn53–O223": 2.16, "O66–In246": 1.98, "O127–O202": 1.54, "O135–In246": 1.99, "O176–In246": 2.19, "O223–In246": 2.07}, "broken_bonds_angstrom": {"In30–O202": 2.81}, "largest_move_of_a_host_atom_angstrom": {"within 5 Å": 0.88, "beyond": 0.44}, "included_correction_for_periodic_images_eV": 0.09, "near_atoms_angstrom": {"In246": [-0.2, 0.02, 0.04], "O135": [1.12, -0.05, 1.52], "O176": [1.58, 0.21, -1.22], "O66": [-1.05, 1.66, -0.68], "O223": [-0.83, -1.78, -0.76], "Zn41": [-0.46, -1.28, -2.58], "In30": [3.01, -0.55, -0.06], "O116": [-2.52, -0.08, 1.98], "Si162": [1.05, -0.61, 3.03], "Ga11": [1.81, 1.2, -2.84], "O127": [2.33, -2.73, 0.02], "O243": [-3.57, -0.08, -0.41], "In36": [-2.84, 1.38, -1.83], "Zn53": [-2.92, -1.78, -1.31], "O85": [-2.33, -0.52, -2.79], "O178": [0.56, -0.01, -3.63], "In22": [-0.28, 3.42, -1.47], "O107": [3.89, -0.39, 1.7], "O202": [2.74, -2.98, -1.44], "Si157": [2.08, -4.27, -0.59], "O123": [4.6, -0.69, -1.46], "In25": [4.95, -2.64, -2.11]}}}, {"charge": "0", "formation_energy_eV": {"HSE06": 6.44, "HISS": 6.71, "r²SCAN": 6.02}, "in_HSE06": {"net_spin_moment_mu_B": 1, "atoms": [{"atom": "In246", "bonds_angstrom": {"O135": 1.953, "O66": 2.001, "O223": 2.073, "O176": 2.133}, "bond_angles_degrees": [97.8, 97.9, 100.1, 112.1, 115.9, 125.3], "iao_charge": 1.25}, {"atom": "O127", "bonds_angstrom": {"Si157": 1.646, "In30": 2.225}, "bond_angles_degrees": [107.8], "iao_charge": -0.57, "iao_charge_in_the_clean_stack": -0.91}, {"atom": "O202", "bonds_angstrom": {"Si157": 1.645, "In25": 2.219, "In30": 2.236}, "bond_angles_degrees": [90.3, 107.3, 131.1], "iao_charge": -0.77, "iao_charge_in_the_clean_stack": -0.91}], "new_bonds_angstrom": {"In28–O212": 2.43, "Zn53–O223": 2.22, "O66–In246": 2.0, "O135–In246": 1.95, "O176–In246": 2.13, "O223–In246": 2.07}, "largest_move_of_a_host_atom_angstrom": {"within 5 Å": 0.52, "beyond": 0.25}, "hirshfeld_spins": {"O127": 0.62, "O202": 0.3}, "hyperfine_couplings_MHz": [{"atom": "O127", "isotope": "O-17", "isotropic": -26.0, "principal_values": [-242.3, 81.8, 82.5]}, {"atom": "O202", "isotope": "O-17", "isotropic": -22.1, "principal_values": [-136.0, 34.5, 35.0]}, {"atom": "Si157", "isotope": "Si-29", "isotropic": 48.6, "principal_values": [46.2, 49.1, 50.5]}, {"atom": "O131", "isotope": "O-17", "isotropic": -4.5, "principal_values": [-10.7, -1.5, -1.4]}], "localised_orbitals": [{"eV": 2.13, "spin": "down", "filling": 0.0, "share_on_the_near_atoms": 0.6, "largest_shares": {"O127": 0.58, "O202": 0.29}}], "included_correction_for_periodic_images_eV": 0.0, "near_atoms_angstrom": {"In246": [0.0, 0.0, 0.0], "O135": [0.76, 0.22, 1.78], "O66": [-0.93, 1.6, -0.76], "O223": [-0.75, -1.77, -0.77], "O176": [1.77, 0.1, -1.18], "Zn41": [-0.43, -1.31, -2.6], "Si162": [0.81, -0.5, 3.19], "In30": [3.15, -1.15, -0.31], "O116": [-2.69, -0.02, 2.08], "O243": [-3.5, -0.09, -0.41], "Ga11": [1.91, 1.14, -2.79], "In36": [-2.77, 1.38, -1.81], "Zn53": [-2.9, -1.78, -1.34], "O178": [0.63, -0.04, -3.6], "O85": [-2.29, -0.55, -2.8], "O127": [2.17, -2.94, 0.56], "In22": [-0.2, 3.43, -1.39], "O202": [2.93, -3.01, -1.53], "Si157": [2.21, -4.14, -0.57], "In25": [5.02, -2.81, -2.23]}}, "change of HSE06's formation energy in a cell of twice the area, eV": 0.13, "higher_forms_without_the_electronic_search": {"HSE06": [{"eV_higher": 0.03, "net_spin_moment_mu_B": 1, "new_bonds_angstrom": {"In30–O135": 2.31, "In30–O223": 2.32, "Zn53–O123": 2.07, "O66–In246": 2.0, "O116–In246": 2.36, "O135–In246": 2.05, "O223–In246": 2.11, "O243–In246": 2.22}, "broken_bonds_angstrom": {"In30–O123": 4.03}}], "r²SCAN": [{"eV_higher": 0.06, "net_spin_moment_mu_B": 1, "new_bonds_angstrom": {"In30–O135": 2.31, "In30–O223": 2.31, "Zn53–O123": 2.09, "O66–In246": 2.01, "O116–In246": 2.37, "O135–In246": 2.06, "O223–In246": 2.11, "O243–In246": 2.23}, "broken_bonds_angstrom": {"In30–O123": 4.07}}]}}, {"charge": "−1", "formation_energy_eV": {"HSE06": 7.56, "HISS": 8.23, "r²SCAN": 6.37}, "in_HSE06": {"net_spin_moment_mu_B": 0, "atoms": [{"atom": "In246", "bonds_angstrom": {"O135": 1.954, "O66": 2.01, "O223": 2.07, "O176": 2.108}, "bond_angles_degrees": [98.1, 99.6, 105.7, 109.8, 113.0, 125.9], "iao_charge": 1.25}], "new_bonds_angstrom": {"Zn53–O223": 2.3, "O66–In246": 2.01, "O135–In246": 1.95, "O176–In246": 2.11, "O223–In246": 2.07}, "largest_move_of_a_host_atom_angstrom": {"within 5 Å": 0.53, "beyond": 0.19}, "included_correction_for_periodic_images_eV": 0.05, "near_atoms_angstrom": {"In246": [0.08, 0.01, 0.0], "O135": [0.67, 0.31, 1.84], "O66": [-0.89, 1.59, -0.79], "O223": [-0.72, -1.75, -0.75], "O176": [1.84, 0.05, -1.17], "Zn41": [-0.43, -1.33, -2.58], "Si162": [0.77, -0.44, 3.22], "In30": [3.11, -1.36, -0.27], "O116": [-2.73, 0.02, 2.09], "O243": [-3.5, -0.1, -0.4], "Ga11": [1.94, 1.1, -2.76], "In36": [-2.76, 1.37, -1.8], "O178": [0.64, -0.06, -3.58], "O85": [-2.28, -0.57, -2.8], "Zn53": [-2.94, -1.78, -1.35], "In22": [-0.17, 3.44, -1.35], "O127": [2.16, -3.0, 0.63]}}, "change of HSE06's formation energy in a cell of twice the area, eV": 0.05, "higher_forms_without_the_electronic_search": {"r²SCAN": [{"eV_higher": 0.52, "net_spin_moment_mu_B": 0, "new_bonds_angstrom": {"In30–O135": 2.36, "In30–O223": 2.44, "Zn41–O176": 2.23, "Zn53–O123": 2.15, "O66–In246": 2.01, "O116–In246": 2.39, "O135–In246": 2.06, "O223–In246": 2.08, "O243–In246": 2.25}, "broken_bonds_angstrom": {"In30–O123": 3.98}}, {"eV_higher": 0.82, "net_spin_moment_mu_B": 0, "new_bonds_angstrom": {"In28–O212": 2.38, "In37–O130": 2.19, "Zn52–O188": 2.11, "Zn53–O223": 2.0, "O66–In246": 2.04, "O135–In246": 1.95, "O176–In246": 2.07, "O241–In246": 2.24}, "broken_bonds_angstrom": {"In22–O241": 2.75, "In37–O188": 2.81}}, {"eV_higher": 0.89, "net_spin_moment_mu_B": 0, "new_bonds_angstrom": {"In28–O212": 2.43, "Zn41–O176": 2.14, "Zn53–O223": 2.11, "O66–In246": 2.08, "O107–Si162": 1.72, "O112–In246": 2.05, "O135–In246": 2.02, "O223–In246": 2.1, "O243–In246": 2.46}, "broken_bonds_angstrom": {"In22–O220": 2.93, "Zn41–O85": 2.34, "O112–Si162": 3.7}}]}}], "to_add_to_HSE06's_formation_energies_eV": {"with Si from amorphous SiO₂ that is in equilibrium with the element O": -8.58}, "charges_tried_and_not_held": {"r²SCAN": {"+1": "a hole lay in the stack's own filled states, wholly or in part"}}, "agreement_of_the_functionals": {"formation_energies_of_one_sign": "3 of 3"}, "run_times": ["r²SCAN relaxation in our DFT code, 14 runs (245 atoms): 90 to 1,081 s each on 16 vCPUs (AMD EPYC, AMD EPYC 9755, Intel Xeon, Intel Xeon 6975P-C).", "search of the defect's forms with the learned potential PET-MAD, 2 runs (245 atoms): 209 to 242 s each on 16 vCPUs (AMD EPYC, Intel Xeon).", "r²SCAN single point with a search for lower states in our DFT code, 3 runs (245 atoms): 126 to 215 s each on 16 vCPUs (AMD EPYC).", "r²SCAN rough single points on the proposed forms in our DFT code, 4 runs (245 atoms): 117 to 438 s each on 16 vCPUs (AMD EPYC, Intel Xeon).", "relaxations with a learned potential, and not DFT, 4 runs (245 atoms): 9 to 12 s each on one shared H100.", "HSE06 relaxation in our DFT code (245 atoms): 22 s on one H200.", "HSE06 single point with a search for lower states in our DFT code (245 atoms): 39 s on one H200.", "HSE06 relaxation in our DFT code, 8 runs (245 to 490 atoms): 18 to 102 s each on one H100.", "HSE06 single point with a search for lower states in our DFT code, 4 runs (245 atoms): 36 to 43 s each on one H100.", "HISS single point with a search for lower states in our DFT code, 3 runs (245 atoms): 50 to 61 s each on one H100.", "HISS single point with a search for lower states in our DFT code (245 atoms): 61 s on one H200.", "TASK single point with a search for lower states in our DFT code, 3 runs (245 atoms): 13 to 15 s each on one H100.", "TASK single point with a search for lower states in our DFT code (245 atoms): 119 s on 16 vCPUs (AMD EPYC).", "r²SCAN relaxation in our DFT code (245 atoms): 14 s on one H100."]}